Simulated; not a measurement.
{"formula": "AgNbO(SeO3)2", "space_group": "Cmcm", "property": "infrared spectrum", "method": {"name": "r²SCAN+rVV10, from the harmonic vibrations at Γ and the Born charges, with the response to a field in r²SCAN", "program": "dft", "known_error": "In our tests of r²SCAN on 200 measured infrared and Raman lines of 41 crystals, half of the frequencies were within 1.6% and nine in ten within 7%, soft ones worst, but no intensity was compared with a measurement."}, "notes": ["By symmetry, the optical modes are 8Ag + 8B1g + 5B2g + 6B3g, seen in Raman spectra alone; 9B1u + 11B2u + 9B3u, seen in infrared spectra alone; and 7Au, seen in neither.", "Only a few kinds of bond are examined in naming a mode's motion, so it may also stretch others.", "The lines are at their harmonic, transverse frequencies, and a negative one is imaginary. Stability away from Γ wasn't calculated. Intensities are areas, averaged over directions and for a mole of the formula as it's written. A relative one has the largest as 100, and is null where symmetry forbids the line. Brackets give the direction of the field that is absorbed. Only the main shares of the kinetic energy are given.", "The remaining notes are on the crystal's structure and ground state.", "r²SCAN+rVV10 puts Cu's and Ag's filled d levels too high, so such a compound's gap is typically 0.8 to 1.5 eV too narrow, and can close."], "caution": "Some of these results are doubtful; see the notes after them.", "values": {"infrared_active_lines": 29, "strongest_line_cm-1": null, "as_calculated_for_the_unstable_structure": {"strongest_line_cm-1": 691, "its_intensity_km_per_mol": 2655, "total_intensity_km_per_mol": 14949, "highest_polar_longitudinal_frequency_cm-1": 880, "lines": [{"frequency_cm-1": -113, "symmetry": "B1u (∥ c)", "relative_intensity": 79, "raman_active": false, "kinetic_energy": "Nb 76%, O 15%", "motion": "stretches Nb–O"}, {"frequency_cm-1": 37, "symmetry": "B1u (∥ c)", "relative_intensity": 1, "raman_active": false, "kinetic_energy": "Ag 93%"}, {"frequency_cm-1": 46, "symmetry": "B2g", "relative_intensity": null, "raman_active": true, "kinetic_energy": "O 94%", "motion": "turns SeO₃ groups"}, {"frequency_cm-1": 50, "symmetry": "B2u (∥ b)", "relative_intensity": 0, "raman_active": false, "kinetic_energy": "Ag 79%"}, {"frequency_cm-1": 60, "symmetry": "Au", "relative_intensity": null, "raman_active": false, "kinetic_energy": "Ag 64%, Se 22%"}, {"frequency_cm-1": 62, "symmetry": "B3u (∥ a)", "relative_intensity": 0, "raman_active": false, "kinetic_energy": "Ag 49%, Nb 19%, O 16%"}, {"frequency_cm-1": 73, "symmetry": "B1g", "relative_intensity": null, "raman_active": true, "kinetic_energy": "O 52%, Se 48%", "motion": "shifts SeO₃ groups"}, {"frequency_cm-1": 80, "symmetry": "Au", "relative_intensity": null, "raman_active": false, "kinetic_energy": "Se 31%, O 25%, Ag 23%"}, {"frequency_cm-1": 82, "symmetry": "B2u (∥ b)", "relative_intensity": 1, "raman_active": false, "kinetic_energy": "Ag 57%, Se 21%, O 16%"}, {"frequency_cm-1": 88, "symmetry": "B1u (∥ c)", "relative_intensity": 4, "raman_active": false, "kinetic_energy": "Ag 60%, O 29%"}, {"frequency_cm-1": 118, "symmetry": "B1g", "relative_intensity": null, "raman_active": true, "kinetic_energy": "O 87%", "motion": "turns SeO₃ groups"}, {"frequency_cm-1": 128, "symmetry": "B1u (∥ c)", "relative_intensity": 28, "raman_active": false, "kinetic_energy": "Nb 55%, O 23%"}, {"frequency_cm-1": 130, "symmetry": "Ag", "relative_intensity": null, "raman_active": true, "kinetic_energy": "Se 80%, O 20%", "motion": "shifts SeO₃ groups"}, {"frequency_cm-1": 133, "symmetry": "B3u (∥ a)", "relative_intensity": 0, "raman_active": false, "kinetic_energy": "O 52%, Se 34%", "motion": "shifts SeO₃ groups"}, {"frequency_cm-1": 143, "symmetry": "B2u (∥ b)", "relative_intensity": 4, "raman_active": false, "kinetic_energy": "Se 38%, Ag 29%, O 21%"}, {"frequency_cm-1": 152, "symmetry": "Au", "relative_intensity": null, "raman_active": false, "kinetic_energy": "O 66%"}, {"frequency_cm-1": 172, "symmetry": "B3u (∥ a)", "relative_intensity": 0, "raman_active": false, "kinetic_energy": "O 83%", "motion": "turns SeO₃ groups"}, {"frequency_cm-1": 174, "symmetry": "Au", "relative_intensity": null, "raman_active": false, "kinetic_energy": "O 65%, Nb 32%", "motion": "turns SeO₃ groups"}, {"frequency_cm-1": 176, "symmetry": "B3g", "relative_intensity": null, "raman_active": true, "kinetic_energy": "Se 63%, O 37%", "motion": "shifts SeO₃ groups"}, {"frequency_cm-1": 177, "symmetry": "B2g", "relative_intensity": null, "raman_active": true, "kinetic_energy": "Se 56%, O 44%", "motion": "shifts SeO₃ groups"}, {"frequency_cm-1": 185, "symmetry": "B2u (∥ b)", "relative_intensity": 7, "raman_active": false, "kinetic_energy": "O 51%, Nb 26%, Se 23%"}, {"frequency_cm-1": 201, "symmetry": "B3u (∥ a)", "relative_intensity": 11, "raman_active": false, "kinetic_energy": "O 64%, Se 29%"}, {"frequency_cm-1": 204, "symmetry": "B1u (∥ c)", "relative_intensity": 25, "raman_active": false, "kinetic_energy": "O 75%", "motion": "turns SeO₃ groups"}, {"frequency_cm-1": 211, "symmetry": "Ag", "relative_intensity": null, "raman_active": true, "kinetic_energy": "Se 54%, O 46%", "motion": "shifts SeO₃ groups"}, {"frequency_cm-1": 213, "symmetry": "B1g", "relative_intensity": null, "raman_active": true, "kinetic_energy": "Se 67%, O 33%"}, {"frequency_cm-1": 217, "symmetry": "B2u (∥ b)", "relative_intensity": 2, "raman_active": false, "kinetic_energy": "O 77%", "motion": "turns SeO₃ groups"}, {"frequency_cm-1": 228, "symmetry": "Ag", "relative_intensity": null, "raman_active": true, "kinetic_energy": "O 71%, Se 29%", "motion": "turns SeO₃ groups"}, {"frequency_cm-1": 251, "symmetry": "B3g", "relative_intensity": null, "raman_active": true, "kinetic_energy": "O 100%", "motion": "turns SeO₃ groups"}, {"frequency_cm-1": 267, "symmetry": "B1g", "relative_intensity": null, "raman_active": true, "kinetic_energy": "O 83%, Se 17%"}, {"frequency_cm-1": 275, "symmetry": "B2g", "relative_intensity": null, "raman_active": true, "kinetic_energy": "O 100%"}, {"frequency_cm-1": 302, "symmetry": "Au", "relative_intensity": null, "raman_active": false, "kinetic_energy": "O 81%, Nb 17%"}, {"frequency_cm-1": 306, "symmetry": "B3u (∥ a)", "relative_intensity": 37, "raman_active": false, "kinetic_energy": "O 45%, Nb 42%"}, {"frequency_cm-1": 317, "symmetry": "B1u (∥ c)", "relative_intensity": 9, "raman_active": false, "kinetic_energy": "O 76%"}, {"frequency_cm-1": 321, "symmetry": "B2u (∥ b)", "relative_intensity": 11, "raman_active": false, "kinetic_energy": "Nb 50%, O 32%, Se 17%"}, {"frequency_cm-1": 355, "symmetry": "Ag", "relative_intensity": null, "raman_active": true, "kinetic_energy": "O 95%"}, {"frequency_cm-1": 355, "symmetry": "B3g", "relative_intensity": null, "raman_active": true, "kinetic_energy": "O 96%", "motion": "turns SeO₃ groups"}, {"frequency_cm-1": 357, "symmetry": "B3u (∥ a)", "relative_intensity": 6, "raman_active": false, "kinetic_energy": "O 92%", "motion": "bends SeO₃ groups"}, {"frequency_cm-1": 367, "symmetry": "B1g", "relative_intensity": null, "raman_active": true, "kinetic_energy": "O 69%, Se 31%", "motion": "bends SeO₃ groups"}, {"frequency_cm-1": 376, "symmetry": "B1u (∥ c)", "relative_intensity": 55, "raman_active": false, "kinetic_energy": "O 67%, Se 21%"}, {"frequency_cm-1": 386, "symmetry": "B2g", "relative_intensity": null, "raman_active": true, "kinetic_energy": "O 69%, Se 31%"}, {"frequency_cm-1": 388, "symmetry": "B2u (∥ b)", "relative_intensity": 14, "raman_active": false, "kinetic_energy": "O 93%", "motion": "bends SeO₃ groups"}, {"frequency_cm-1": 393, "symmetry": "Au", "relative_intensity": null, "raman_active": false, "kinetic_energy": "O 65%, Se 23%", "motion": "bends SeO₃ groups"}, {"frequency_cm-1": 400, "symmetry": "B3u (∥ a)", "relative_intensity": 0, "raman_active": false, "kinetic_energy": "O 52%, Se 34%", "motion": "bends SeO₃ groups"}, {"frequency_cm-1": 414, "symmetry": "B3g", "relative_intensity": null, "raman_active": true, "kinetic_energy": "O 76%, Se 24%", "motion": "bends SeO₃ groups"}, {"frequency_cm-1": 422, "symmetry": "B1g", "relative_intensity": null, "raman_active": true, "kinetic_energy": "O 100%", "motion": "bends SeO₃ groups"}, {"frequency_cm-1": 425, "symmetry": "B1u (∥ c)", "relative_intensity": 71, "raman_active": false, "kinetic_energy": "O 97%", "motion": "stretches Nb–O"}, {"frequency_cm-1": 426, "symmetry": "Ag", "relative_intensity": null, "raman_active": true, "kinetic_energy": "O 89%", "motion": "bends SeO₃ groups"}, {"frequency_cm-1": 433, "symmetry": "B2u (∥ b)", "relative_intensity": 3, "raman_active": false, "kinetic_energy": "O 63%, Se 23%", "motion": "bends SeO₃ groups"}, {"frequency_cm-1": 472, "symmetry": "Ag", "relative_intensity": null, "raman_active": true, "kinetic_energy": "O 99%"}, {"frequency_cm-1": 478, "symmetry": "B2u (∥ b)", "relative_intensity": 17, "raman_active": false, "kinetic_energy": "Nb 59%, O 41%"}, {"frequency_cm-1": 551, "symmetry": "Au", "relative_intensity": null, "raman_active": false, "kinetic_energy": "O 91%", "motion": "stretches Se–O antisymmetrically"}, {"frequency_cm-1": 552, "symmetry": "B1u (∥ c)", "relative_intensity": 29, "raman_active": false, "kinetic_energy": "O 90%", "motion": "stretches Se–O antisymmetrically"}, {"frequency_cm-1": 599, "symmetry": "B2g", "relative_intensity": null, "raman_active": true, "kinetic_energy": "O 93%", "motion": "stretches Se–O antisymmetrically"}, {"frequency_cm-1": 634, "symmetry": "B3g", "relative_intensity": null, "raman_active": true, "kinetic_energy": "O 95%", "motion": "stretches Se–O antisymmetrically"}, {"frequency_cm-1": 668, "symmetry": "B1g", "relative_intensity": null, "raman_active": true, "kinetic_energy": "O 87%", "motion": "stretches Se–O antisymmetrically"}, {"frequency_cm-1": 674, "symmetry": "B3u (∥ a)", "relative_intensity": 27, "raman_active": false, "kinetic_energy": "O 86%", "motion": "stretches Se–O"}, {"frequency_cm-1": 691, "symmetry": "B2u (∥ b)", "relative_intensity": 100, "raman_active": false, "kinetic_energy": "O 85%", "motion": "stretches Se–O antisymmetrically"}, {"frequency_cm-1": 790, "symmetry": "Ag", "relative_intensity": null, "raman_active": true, "kinetic_energy": "O 85%, Se 15%", "motion": "stretches Se–O antisymmetrically"}, {"frequency_cm-1": 825, "symmetry": "B2u (∥ b)", "relative_intensity": 0, "raman_active": false, "kinetic_energy": "O 89%", "motion": "stretches Se–O"}, {"frequency_cm-1": 847, "symmetry": "B3u (∥ a)", "relative_intensity": 16, "raman_active": false, "kinetic_energy": "O 87%", "motion": "stretches Se–O"}, {"frequency_cm-1": 856, "symmetry": "B1g", "relative_intensity": null, "raman_active": true, "kinetic_energy": "O 89%", "motion": "stretches Se–O"}, {"frequency_cm-1": 864, "symmetry": "Ag", "relative_intensity": null, "raman_active": true, "kinetic_energy": "O 95%", "motion": "stretches Se–O symmetrically"}, {"frequency_cm-1": 915, "symmetry": "B3g", "relative_intensity": null, "raman_active": true, "kinetic_energy": "O 97%", "motion": "stretches Nb–O"}]}}, "structure": {"cell": {"a": 10.691, "b": 7.748, "c": 7.288}, "sites": [["Ag", "4a", 0, 0, 0], ["Nb", "4b", 0, 0.5, 0], ["Se", "8g", 0.2127, 0.2351, 0.25], ["O", "4c", 0, 0.5829, 0.25], ["O", "8g", 0.1462, 0.0406, 0.25], ["O", "16h", 0.1318, 0.3287, 0.0665]], "relaxed_in": "r²SCAN+rVV10", "starting_structure": "a measured one from the Crystallography Open Database"}, "ground_state": {"method": "r²SCAN+rVV10", "program": "dft", "energy_above_hull_meV_per_atom": 0, "magnetic_order": "none"}, "notes_on_the_results": {"notes": ["No line or strength counts as a value, since the structure is unstable.", "The Born charges, as means over directions and each element's atoms, are 1.27 for Ag, 8.06 for Nb, 3.59 for Se and −2.36 for O. A line's dipole needn't follow from the mean Born charges, since their principal values run from 0.78 to 1.80 for Ag, from 6.38 to 11.12 for Nb, from 2.56 to 4.17 for Se and from −7.56 to −0.99 for O.", "An imaginary frequency means that in r²SCAN+rVV10 the crystal would distort along that vibration. Moving the atoms along the vibration at 113i cm⁻¹ would lower the space group to Cmc2_1."]}, "run_times": {"this_property": ["r²SCAN+rVV10 finite-difference Γ-point phonons with their ground state (22 atoms, 48 k-points): 2.2 min on 16 vCPUs (AMD EPYC).", "r²SCAN DFPT permittivity and Born charges with their ground state (22 atoms, 48 k-points, further k-points of its own for the field's response): 42 s on 16 vCPUs (AMD EPYC).", "Together these used 47 vCPU-minutes."]}}